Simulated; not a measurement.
{"formula": "UBC", "space_group": "Cmcm", "property": "Bader charges", "method": {"name": "r²SCAN, with Bader's analysis of the density", "program": "our DFT code", "known_error": "In our tests on over 100 crystals, our DFT code's and VASP's mean charges of an element differed by 0.01 e in the median, and by about 0.3 e at most, in perchlorates, where our DFT code's match a calculation with all the electrons."}, "notes": ["A Bader charge is not an oxidation state: in a salt it's usually smaller, and in an alloy it also counts how the atoms share the space.", "Our own script averages the atoms' charges, and gives any maximum of the density on a bond between two like atoms of a non-metal or metalloid to those atoms.", "Electrons between the atoms, as in an electride, count as an atom's unless the density has a maximum there.", "The values leave out spin–orbit coupling.", "The remaining notes are on the crystal's structure and ground state.", "A partly filled 5f shell has several states in r²SCAN, and a calculation can end in one that is up to 0.1 eV per atom above the lowest, with another gap and another ranking of the magnetic orders. In our tests, r²SCAN's volumes for metals with moments on uranium ran from 4% too small to 7% too large. In our tests against measurement, r²SCAN bound uranium's carbides too weakly, by 0.05 to 0.3 eV per atom, and most where they have least carbon.", "DFT can miss strong correlation in the 5f bands of uranium, so the real states at the Fermi level may be quite different.", "r²SCAN can give a metal moments that are too large, or that the real one lacks, and can choose the wrong order."], "caution": "The crystal's structure or ground state is in some doubt; see the notes after the results.", "values": {"mean_charges_e": {"U": 1.86, "B": 0.1, "C": -1.97}, "mean_basin_volumes_Å3": {"U": 16.8, "B": 7.7, "C": 11.9}}, "structure": {"cell": {"a": 3.658, "b": 12.001, "c": 3.321}, "sites": [["U", "4c", 0, 0.1385, 0.25], ["B", "4c", 0, 0.4649, 0.25], ["C", "4c", 0, 0.3342, 0.25]], "relaxed_in": "r²SCAN", "starting_structure": "a calculated one from the Materials Project"}, "ground_state": {"method": "r²SCAN", "program": "our DFT code", "energy_above_hull_meV_per_atom": 0, "magnetic_order": "antiferromagnetic"}, "notes_on_the_results": {"notes": ["The remaining notes are on the crystal's structure and ground state.", "The ground state's moments on uranium are the spins alone, without the orbital moments that spin–orbit coupling brings. The real moments on uranium, and their order, may be quite different, and in many such metals they vanish."]}, "run_times": {"this_property": ["Our DFT code, r²SCAN single point with Bader charges (12 atoms, 640 k-points, spin-polarised): 74 s on 16 vCPUs (AMD EPYC)."]}}